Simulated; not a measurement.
{"formula": "RbLaSe2", "space_group": "R-3m", "property": "infrared spectrum", "method": {"name": "r²SCAN+rVV10, from the harmonic vibrations at Γ and the Born charges, with the response to a field in r²SCAN", "program": "dft", "known_error": "In our tests of r²SCAN on 200 measured infrared and Raman lines of 41 crystals, half of the frequencies were within 1.6% and nine in ten within 7%, soft ones worst, but no intensity was compared with a measurement."}, "notes": ["By symmetry, the optical modes are A1g + Eg, seen in Raman spectra alone; and 2A2u + 2Eu, seen in infrared spectra alone.", "Only a few kinds of bond are examined in naming a mode's motion, so it may also stretch others.", "The lines are at their harmonic, transverse frequencies. Stability away from Γ wasn't calculated. Intensities are areas, averaged over directions and for a mole of the formula as it's written. A relative one has the largest as 100, and is null where symmetry forbids the line. Brackets give the direction of the field that is absorbed. Only the main shares of the kinetic energy are given.", "The remaining notes are on the crystal's structure and ground state.", "The gap in r²SCAN+rVV10 is typically 20 to 30% too narrow, by our tests."], "values": {"infrared_active_lines": 4, "strongest_line_cm-1": 123, "its_intensity_km_per_mol": 661, "total_intensity_km_per_mol": 805, "highest_polar_longitudinal_frequency_cm-1": 198, "lines": [{"frequency_cm-1": 71, "symmetry": "Eu (⊥ c)", "relative_intensity": 0, "raman_active": false, "kinetic_energy": "Rb 75%, La 20%"}, {"frequency_cm-1": 106, "symmetry": "A2u (∥ c)", "relative_intensity": 10, "raman_active": false, "kinetic_energy": "Rb 76%, Se 20%"}, {"frequency_cm-1": 118, "symmetry": "Eg", "relative_intensity": null, "raman_active": true, "kinetic_energy": "Se 100%"}, {"frequency_cm-1": 123, "symmetry": "Eu (⊥ c)", "relative_intensity": 100, "raman_active": false, "kinetic_energy": "Se 54%, La 43%", "motion": "stretches La–Se"}, {"frequency_cm-1": 149, "symmetry": "A1g", "relative_intensity": null, "raman_active": true, "kinetic_energy": "Se 100%"}, {"frequency_cm-1": 167, "symmetry": "A2u (∥ c)", "relative_intensity": 12, "raman_active": false, "kinetic_energy": "La 60%, Se 38%", "motion": "stretches La–Se"}]}, "structure": {"cell": {"a": 4.44, "c": 23.639}, "sites": [["Rb", "3a", 0, 0, 0], ["La", "3b", 0, 0, 0.5], ["Se", "6c", 0, 0, 0.235]], "relaxed_in": "r²SCAN+rVV10", "starting_structure": "a measured one from the Crystallography Open Database"}, "ground_state": {"method": "r²SCAN+rVV10", "program": "dft", "energy_above_hull_meV_per_atom": 0, "magnetic_order": "none"}, "notes_on_the_results": {"notes": ["The Born charges, as means over directions and each element's atoms, are 1.25 for Rb, 3.59 for La and −2.42 for Se. A line's dipole needn't follow from the mean Born charges, since their principal values run from 1.02 to 1.72 for Rb, from 1.95 to 4.41 for La and from −2.72 to −1.84 for Se."]}, "run_times": {"this_property": ["r²SCAN+rVV10 finite-difference Γ-point phonons with their ground state (4 atoms, 108 k-points): 14 s on 16 vCPUs (AMD EPYC).", "r²SCAN DFPT permittivity and Born charges with their ground state (4 atoms, 108 k-points, further k-points of its own for the field's response): 20 s on 4 vCPUs (AMD EPYC).", "Together these used 5.1 vCPU-minutes."]}}